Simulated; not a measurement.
{"formula": "BaTi8O16", "space_group": "I-4", "property": "relaxed structure and formation energy", "method": {"name": "r²SCAN+U (U = 1.4 eV on Ti)", "program": "dft", "known_error": "On oxides and halides with a U in our tests, it missed measured formation enthalpies by 0.03 eV per atom and volumes by 1% on average. Its competing phases and elements may have used any of our builds. Put on one zero, their energies agreed within 0.13 meV per atom in nine of ten, but about one magnetic run in fifty ended in another state."}, "notes": ["A learned potential took the relaxation's first steps, and DFT finished it. No distortion of lower symmetry was looked for, except any that an order of spins or orbitals brings, so the crystal may be unstable against one.", "The hull is built from a list of measured and predicted phases of these elements, in the same method. Most of those were relaxed by a learned potential and then loosely by DFT, which in a few left the potential's cell as it was.", "The energies of the metals with a U, and of O₂, F₂ and Cl₂, each have a shift that is fitted to measured formation enthalpies.", "A label such as Ba1 counts that element's sites, in the structure's order.", "The formation energy is relative to bcc Ba, Ti's fitted energy and O₂'s fitted energy.", "In our tests on six oxides and oxyhalides of Ti or V with one d electron, the gap in r²SCAN with a U was 0.1 to 0.7 eV too narrow in three, but about 0.8 too wide in the three whose measured gaps are only 0.1 to 0.2 eV.", "r²SCAN+U can choose the wrong magnetic order, or give one to a crystal that really has none.", "A U can give moments to a compound with one d electron that really has none, as it does the metal SrVO₃, and VO₂, whose ions really pair.", "With a U, an order of the d orbitals can distort a crystal far more than it really does."], "caution": "Some of these results are doubtful; see the notes after them.", "structure": {"cell": {"a": 14.339, "c": 5.965}, "sites": [["Ba", "2a", 0, 0, 0], ["Ba", "2c", 0, 0.5, 0.25], ["Ti", "8g", 0.0876, 0.2332, 0.5001], ["Ti", "8g", 0.0906, 0.7361, 0.7551], ["Ti", "8g", 0.0943, 0.2457, 0.0023], ["Ti", "8g", 0.095, 0.7448, 0.2469], ["O", "8g", 0.0207, 0.6773, 0.9963], ["O", "8g", 0.0229, 0.1778, 0.2453], ["O", "8g", 0.0231, 0.6806, 0.5049], ["O", "8g", 0.0249, 0.1781, 0.7543], ["O", "8g", 0.143, 0.313, 0.2532], ["O", "8g", 0.1453, 0.8182, 0.9866], ["O", "8g", 0.1483, 0.3084, 0.7457], ["O", "8g", 0.1492, 0.812, 0.5129]], "relaxed_in": "r²SCAN+U (U = 1.4 eV on Ti)", "before_relaxation": {"source": "a calculated one from the Alexandria database", "space_group": "I4_1/a", "origin_choice": 2, "cell": {"a": 14.457, "c": 5.955}, "sites": [["Ba", "4a", 0, 0.25, 0.125], ["Ti", "16f", 0.089, 0.0147, 0.626], ["Ti", "16f", 0.0935, 0.0049, 0.124], ["O", "16f", 0.0224, 0.0735, 0.8797], ["O", "16f", 0.0234, 0.0716, 0.3711], ["O", "16f", 0.1455, 0.436, 0.1289], ["O", "16f", 0.1476, 0.4392, 0.6201]]}}, "values": {"formation_energy_eV_per_atom": -3.316, "energy_above_hull_meV_per_atom": 4, "band_gap_eV": 0.56, "density_g_per_cm3": 4.2, "volume_Å3_per_atom": 12.26, "magnetic_order": "antiferromagnetic", "kind_of_order_is_decided_in_this_method": false, "net_moment_μB_per_formula_unit": 0.0, "dimensions_of_bonding": 3, "is_polar": false, "nearest_neighbours_Å": {"Ti–O": 1.88, "Ba–O": 2.96}, "neighbours": {"Ba1": "12 O (4 at 2.96, 4 at 2.97 and 4 at 3.34 Å)", "Ba2": "12 O (4 at 2.97, 4 at 3.02 and 4 at 3.38 Å)", "Ti1, Ti2 and Ti3": "6 O at 1.88 to 2.06 Å [TiO₆ octahedron, angles 81 to 104°]", "Ti4": "6 O at 1.97 to 2.08 Å [TiO₆ octahedron, angles 80 to 103°]", "O1, O2, O3 and O4": "3 Ti at 1.93 to 2.08 Å and 1 Ba at 2.96 to 3.02 Å", "O5 and O6": "3 Ti at 1.91 to 2.03 Å and 1 Ba at 3.34 to 3.38 Å", "O7 and O8": "3 Ti at 1.88 to 2.02 Å"}, "shortest_distances_of_other_pairs_Å": {"Ti–Ti": 2.94, "Ba–Ti": 3.76}, "lowest_mixture_of_other_formulas": [{"formula": "BaTi7O14", "space_group": "P-1", "share_of_atoms": 0.88, "formation_energy_eV_per_atom": -3.322, "structure_is_from": "the Materials Project"}, {"formula": "TiO2", "space_group": "I4_1/amd", "share_of_atoms": 0.12, "formation_energy_eV_per_atom": -3.301, "structure_is_from": "the Materials Project"}], "energy_above_that_mixture_meV_per_atom": 4}, "notes_on_the_results": {"notes": ["As its structure relaxed, its spins took another pattern, or gathered on other atoms, than in any order that was first compared. In most such crystals with a gap, another of our runs found a state with parallel spins that lay nearly as low, or lower. So its lead over parallel spins may not measure their coupling, and the kind of order isn't decided.", "The crystal's relaxation began in space group I4_1/a with 50 atoms in the primitive cell, and didn't keep that symmetry.", "Through its 12 O, each Ba shares faces with 4 Ti, edges with 8 Ti, and corners with 8 Ti. Through their 6 O, Ti1 and Ti2 each share edges with 1 Ba and 4 Ti, and corners with 2 Ba and 4 Ti (Ti–O–Ti 126 to 136°). Through their 6 O, Ti3 and Ti4 each share a face with 1 Ba, edges with 1 Ba and 4 Ti, and corners with 4 Ti (Ti–O–Ti 126 to 136°).", "The TiO₂ in the mixture lies 8 meV per atom below its usual form, which is in space group P4_2/mnm (COD 9001681).", "Another structure of this formula, one from the Materials Project in space group C2/c, is level with the crystal, and has nearly the same volume.", "Against the structure on which the magnetic orders were first compared, the lowest one's relaxation shifts atoms by up to 0.07 Å.", "Occupations of the d shells' natural orbitals, out of 1 for each spin, with U = 1.4 eV on Ti: Ti2, majority 0.30, 0.29, 0.24, 0.15 × 2 and minority 0.29 × 2, 0.17, 0.15 × 2; Ti1, 0.30, 0.29, 0.18, 0.16, 0.15 in both spins; Ti4, majority 0.81, 0.25, 0.23, 0.12 × 2 and minority 0.23, 0.22, 0.11 × 2, 0.08; Ti3, majority 0.30, 0.29, 0.20, 0.16, 0.14 and minority 0.29 × 2, 0.17, 0.16, 0.14.", "The electrons with a U may settle in several states, and this is the lowest that a search found in this cell. The orbitals with a U have less symmetry than the starting structure, and the atoms were free to follow.", "Whether the band gap is direct is left open, since the calculated cell, of 100 atoms, is nearly 8 copies of a smaller one, whose bands it folds together."]}, "run_times": {"relaxation_and_ground_state": ["The learned potential PET-MAD, first guess at the structure, which DFT may not use (50 atoms): 14 s on 4 vCPUs (AMD EPYC).", "r²SCAN+U single point, 31 runs: from 11 s (50 atoms, 48 k-points, light settings) to 12 min (100 atoms, 48 k-points, spin-polarised, light settings) on 16 vCPUs (AMD EPYC), summing to 56 min.", "r²SCAN+U single point, 3 runs (100 atoms, spin-polarised): from 8.6 min (96 k-points) to 10 min (128 k-points) on 32 vCPUs (AMD EPYC), summing to 29 min.", "r²SCAN+U search for the lowest filling of the orbitals (50 atoms, 5 k-points, spin-polarised, light settings): 2.6 min on 4 vCPUs (AMD EPYC).", "r²SCAN+U search for the lowest filling of the orbitals, 2 runs (spin-polarised, light settings): 91 s (50 atoms, 6 k-points) and 2.6 min (100 atoms, 4 k-points) on 16 vCPUs (AMD EPYC).", "r²SCAN+U relaxation, 8 runs: from 73 s (50 atoms, 81 k-points, spin-polarised, 7 steps) to 20 min (100 atoms, 18 k-points, spin-polarised, 11 steps) on 16 vCPUs (AMD EPYC), summing to 39 min.", "r²SCAN+U relaxation, 2 runs (spin-polarised, 2 steps): 4.0 min (50 atoms, 256 k-points) and 12 min (100 atoms, 128 k-points) on 32 vCPUs (AMD EPYC).", "r²SCAN+U single point, 4 runs (spin-polarised, light settings): from 56 s (50 atoms, 48 k-points) to 5.0 min (100 atoms, 24 k-points) on 16 vCPUs (AMD EPYC), summing to 9.0 min.", "r²SCAN+U single point with band energies, 2 runs (100 atoms, 96 k-points, spin-polarised): 12 min (bands at 67 k-points) and 15 min (bands at 97 k-points) on 32 vCPUs (AMD EPYC).", "Together these used 67 vCPU-hours."]}}